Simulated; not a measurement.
{"material": "amorphous Si₅₄Ge₂₇Al₁₉ oxide", "nominal_atomic_percent": {"Al": 6.54, "Ge": 9.29, "O": 65.58, "Si": 18.59}, "how_its_cells_were_made": "The learned potential PET-MAD-S 1.6 cooled 6 melts of about 98 atoms (starting temperature 3700 to 4400 K) at 81 to 97 K/ps, with its pressure corrected to DFT's, to 45% of their starting temperature, and then to 300 K in a few ps. VASP, in r²SCAN+rVV10 without spin, then relaxed each glass's atoms and volume at 0 K. Springs kept the hot anions from pairing. So fast a quench leaves more disorder than a real glass has, and the composition may really crystallise or unmix.", "cell": "Number 2 of 6. One cell's values scatter about the glass's.", "atoms_in_the_cell": {"Al": 6, "Ge": 9, "O": 63, "Si": 18}, "structure": {"method": "A learned potential's quench, last relaxed in r²SCAN+rVV10 by our DFT code.", "cubic_cell_side_angstrom": 11.133, "positions_angstrom": {"Al": [[4.47, 1.11, 0.89], [2.01, 5.72, 0.45], [10.74, 7.19, 7.69], [10.58, 9.28, 3.25], [9.43, 9.04, 6.19], [9.69, 9.56, 11.08]], "Ge": [[4.23, 10.69, 5.5], [8.09, 0.69, 7.49], [2.79, 9.56, 0.68], [9.31, 5.19, 1.76], [5.35, 10.09, 2.83], [6.77, 11.12, 10.3], [5.76, 8.16, 9.72], [6.17, 5.19, 5.63], [4.42, 7.2, 1.16]], "O": [[3.09, 2.87, 9.15], [6.94, 5.4, 4.1], [3.65, 10.9, 0.04], [4.17, 8.62, 9.26], [3.87, 9.79, 6.93], [6.28, 9.5, 10.65], [5.41, 2.75, 8.04], [4.17, 8.99, 1.9], [5.41, 9.79, 4.55], [1.88, 9.44, 8.69], [8.7, 10.51, 6.62], [2.89, 7.35, 7.36], [8.34, 10.88, 0.09], [6.88, 0.06, 8.59], [5.2, 4.08, 10.31], [10.94, 6.99, 9.37], [9.59, 9.81, 1.79], [2.55, 5.06, 6.15], [10.14, 5.84, 3.13], [4.87, 6.32, 5.93], [6.98, 9.83, 2.24], [10.55, 2.37, 6.45], [7.33, 5.43, 6.92], [4.19, 5.14, 8.2], [10.97, 8.94, 7.24], [2.0, 1.07, 2.39], [0.14, 5.91, 6.76], [5.35, 6.82, 2.59], [0.39, 8.07, 2.45], [9.12, 3.45, 1.78], [6.61, 7.62, 8.31], [1.3, 5.67, 1.96], [0.53, 4.11, 4.84], [7.78, 6.0, 1.73], [5.99, 1.23, 11.13], [1.59, 4.49, 10.5], [8.98, 7.53, 7.16], [3.73, 5.46, 0.86], [10.05, 5.57, 0.23], [1.53, 1.75, 10.96], [4.69, 1.14, 6.01], [9.62, 8.74, 4.55], [8.35, 1.01, 2.47], [5.82, 4.32, 1.84], [3.88, 2.75, 0.99], [1.19, 10.32, 0.81], [10.68, 1.3, 1.39], [1.2, 6.58, 4.45], [4.84, 0.54, 2.5], [9.02, 8.01, 10.86], [8.51, 5.99, 9.21], [9.29, 1.48, 8.5], [2.74, 7.73, 0.42], [0.35, 10.67, 3.72], [5.53, 3.58, 5.57], [10.63, 10.03, 9.72], [5.57, 7.0, 10.99], [10.19, 2.23, 3.86], [7.25, 1.78, 6.43], [2.87, 10.66, 4.42], [1.42, 1.65, 4.9], [0.45, 2.79, 8.85], [0.47, 0.36, 7.78]], "Si": [[0.11, 2.59, 5.02], [1.64, 0.43, 3.88], [8.22, 10.72, 1.77], [4.46, 3.7, 8.93], [5.71, 2.28, 6.52], [6.47, 5.62, 2.58], [1.08, 5.43, 5.57], [0.48, 6.57, 2.99], [1.66, 3.0, 9.91], [1.08, 0.86, 1.08], [3.2, 8.81, 8.0], [3.63, 5.96, 6.92], [4.69, 4.07, 0.72], [9.62, 2.05, 2.38], [9.62, 6.65, 10.24], [7.81, 6.62, 7.9], [0.39, 10.01, 8.4], [10.78, 1.76, 7.92]]}}, "density": {"method": "The volume that VASP's r²SCAN+rVV10 gave after the learned potential's quench.", "known_error": "It was 4% from the measured density (root mean square) in 45 oxide glasses and dense films.", "g_per_cm3": 2.8}, "thermal_conductivity": {"method": "Calculated by the harmonic theory of Allen and Feldman, in r²SCAN+rVV10 without spin, by our plane-wave PAW DFT code. That relaxed the cell's atoms again at its volume, to 0.003 eV/Å, and found its force constants by perturbation theory, at 500 eV and Γ. They were interpolated to 4×4×4 wavevectors, with the long-ranged forces of the Born charges. A mode's diffusivity sums its couplings to the others by the heat flux, and we gave that sum's delta function a Gaussian's standard deviation of 1.4 meV, which is four spacings of the lower half of the modes. The modes have Bose–Einstein statistics, and the structure is frozen at every temperature. Anharmonicity, the long free paths of sound waves, any electrons' heat and a film's interfaces are left out.", "known_error": "It usually reads low, and it failed its check on films. For about 55 bulk oxide glasses at room temperature, it gave a median 0.8 of the measured value, and 0.65 to 1.1 for eight in ten. About a quarter of those were measured as diffusivities, which we multiplied by our own heat capacities. For 19 oxide and nitride films the median was 0.8 too, but that range was 0.5 to 1.6, and it predicted the changes between one laboratory's films no better than assuming none. In–Zn and In–Ga–Zn oxides read 0.45 to 0.75, and no oxide of Hf or Zr could be checked. Other temperatures are nearly unchecked, and the cold values can be much lower still, as Si₃N₄'s was at 100 K.", "at_300_k_w_per_m_k": 0.854, "along_x_y_and_z_at_300_k_w_per_m_k": [0.743, 0.881, 0.938], "by_temperature_w_per_m_k": {"100 K": 0.479, "150 K": 0.635, "200 K": 0.735, "250 K": 0.804, "300 K": 0.854, "400 K": 0.921, "500 K": 0.963, "600 K": 0.99}}, "dielectric_response": {"method": "Perturbation theory in r²SCAN+rVV10 by our DFT code, on a shifted 2×2×2 mesh, with the ions' part from the harmonic modes at Γ. One soft mode can dominate that part in a cell.", "known_error": "These weren't themselves checked against measurements. In 356 oxide cells both constants were a median 2% above those of a method in VASP, whose static constant erred by about 25% against measured oxides. That one was 1.6 to 1.8 times too high for five of nine films with much La or Zr, and only 0.4 to 0.6 of the four highest measured constants, those of Nb₂O₅, SrTa₂O₆, LaLuO₃ and a bismuth borate.", "electronic_dielectric_constant": 2.39, "static_dielectric_constant": 4.98, "mean_born_charges_e": {"Al": 2.7, "Ge": 3.23, "O": -1.65, "Si": 3.28}}, "run_times": ["r²SCAN+rVV10 relaxation, perturbation theory with a field and Allen–Feldman sums in our DFT code (96 atoms): 370 s on 16 vCPUs (AMD EPYC)."]}